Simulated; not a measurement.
{"formula": "Ca2ScOsO6", "space_group": "P2_1/c", "property": "orbital make-up of the electronic states", "method": {"name": "r²SCAN, with Löwdin's projections of the states", "program": "our DFT code", "known_error": "In our tests on 61 crystals, our DFT code and VASP agreed within 0.05 eV on a centre and 1 point on a share nine times in ten, but another choice of orbitals often changes a share by 10 to 60% of itself, and typically moves a centre by 0.1 eV, or by 0.3 for an early metal's d and 0.7 for a metal's p."}, "notes": ["Our DFT code projects the states on free atoms' orbitals, made orthogonal by Löwdin's method, and our own script averages over energy, so counts and shares are approximate.", "A shell's centre is the mean energy of the middle 80% of its filled states, over all its element's atoms, and its marks are the means around their 10% and 90% points. Its count includes its share of the bonds, so a formally empty shell has one too.", "What a shell has below the lowest energy that is counted, as in the 2s bands of N, O and F, is left out, so its count can be short.", "Energies are from the valence-band top, and states are counted down to −12 eV. A shell may have gaps between its marks, so its centre is a mean and needn't be a level. Weight in a distant band can pull a mark far out, and the centre too.", "The shares of the highest filled and the lowest empty state are means over any states that are degenerate with them. Those within 0.3 eV can differ, since a flatter band nearby can outweigh that state.", "The rest of the states lies in shells that aren't named, such as most elements' outer s, or in no orbital, as between the atoms. Most metals' empty p shells aren't projected on, so their neighbours' counts and shares take in part of that weight.", "The empty d shell of Ca is projected on for the shares, and not for the counts.", "The d shells of Ca and Sc are wide enough to take in part of the neighbours' states, so their weight in the filled states can be too high.", "These states are calculated without spin–orbit coupling, which would split Os 5d.", "The remaining notes are on the crystal's structure and ground state.", "With spin–orbit coupling a gap in r²SCAN is usually too narrow, so it needn't be nearer the real one than the gap without.", "The magnetic orders were compared without spin–orbit coupling, which is strong on Os, and can change which is lowest.", "r²SCAN can choose the wrong magnetic order, or give one to a crystal that really has none."], "caution": "The crystal's structure or ground state is in some doubt; see the notes after the results.", "values": {"filled_shells": {"Sc 3d": {"electrons_per_atom": 1.3, "centre_eV": -4.12, "lower_mark_eV": -6.4, "upper_mark_eV": -1.9}, "Os 5d": {"electrons_per_atom": 5.3, "centre_eV": -4.6, "lower_mark_eV": -6.6, "upper_mark_eV": -0.3}, "O 2p": {"electrons_per_atom": 5.1, "centre_eV": -3.67, "lower_mark_eV": -6.2, "upper_mark_eV": -1.9}}, "shares_within_0.3_eV_of_the_valence_band_top_percent": {"O 2p": 48, "Os 5d": 46, "Ca 3d": 2, "Sc 3d": 1, "the rest": 2}, "shares_within_0.3_eV_of_the_conduction_band_bottom_percent": {"Os 5d": 65, "O 2p": 19, "Sc 3d": 12, "Ca 3d": 2, "the rest": 2}, "shares_of_the_highest_filled_state_percent": {"O 2p": 51, "Os 5d": 44, "Ca 3d": 2, "Sc 3d": 1, "the rest": 2}, "shares_of_the_lowest_empty_state_percent": {"Os 5d": 67, "Sc 3d": 15, "O 2p": 14, "Ca 3d": 2, "the rest": 2}}, "structure": {"cell": {"a": 5.449, "b": 5.615, "c": 9.495, "beta": 124.85}, "sites": [["Ca", "4e", 0.2627, 0.0529, 0.7497], ["Sc", "2a", 0, 0, 0], ["Os", "2d", 0.5, 0, 0.5], ["O", "4e", 0.1652, 0.0299, 0.2581], ["O", "4e", 0.2573, 0.6963, 0.0476], ["O", "4e", 0.3579, 0.2118, 0.0501]], "relaxed_in": "r²SCAN", "starting_structure": "a calculated one from the Materials Project"}, "ground_state": {"method": "r²SCAN", "program": "our DFT code", "energy_above_hull_meV_per_atom": 0, "magnetic_order": "antiferromagnetic"}, "notes_on_the_results": {"notes": ["The remaining notes are on the crystal's structure and ground state.", "Without a U, the gap in r²SCAN of a compound with moments on an open d shell can be several times too narrow."]}, "run_times": {"this_property": ["Our DFT code, r²SCAN single point with density of states, 2 runs (20 atoms, 120 k-points, 700-point k-mesh for the density of states, spin-polarised): 1.8 to 2.1 min each on 16 vCPUs (AMD EPYC).", "Of these, the runs added for the analysis of the shells (methods run: r²SCAN) used 34 vCPU-minutes.", "Of these, the runs added for the analysis of the band edges (methods run: r²SCAN) used 29 vCPU-minutes.", "A calculation may also rest on runs that weren't added for it."]}}